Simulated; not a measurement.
{"formula": "CeIr2Si", "space_group": "I4_1/amd", "property": "optical response and colour of a metal", "method": {"name": "r²SCAN", "program": "dft", "known_error": "In our tests on 21 metals, its reflectance near 633 nm missed the measured one by 4 percentage points in the median, but by 19 to 28 in copper, TiN and AuAl₂, and in an earlier test by 38 in VN."}, "notes": ["The spectrum is that of independent particles, without local fields or spin–orbit coupling. The free electrons' damping isn't calculated, but taken as 0.1 eV. The transitions between bands are smeared by 0.1 eV, and their lifetimes, which would smooth peaks and dips, are left out.", "A reflectance is a flat surface's at normal incidence, and the colour is that of its mirror reflection in daylight. They and ε are means over polarisations. The film is free-standing and has that mean ε, and the sunlight is AM1.5G. The sphere is far smaller than the wavelength, and a value for a range is a mean over photon energy.", "These are the figures of the magnetic order that is given, and can change much with that order. The plasma energy and colour can be far off if the moments are false. Correlation, which makes the electrons of a narrow f band heavier, is left out, so the real plasma energies are probably lower. r²SCAN misplaces the f levels of Ce, so the transitions from or to them are unreliable.", "The lowest plasmon is taken as the first energy at which ε₁ rises through zero with an ε₂ under 2, or under 5 if that zero is sharp. The strongest peak of energy loss can lie far higher. Over 8 eV ε₁ often grazes zero, so the plasmon can be many eV wide, and another zero could have counted. Its energy hasn't been tested against measurement.", "The remaining notes are on the crystal's structure and ground state.", "r²SCAN leaves the 4f electron of trivalent Ce at the Fermi level, which can make an insulator a metal. A partly filled 4f shell has several states in r²SCAN, and a calculation can end in one that is up to 0.1 eV per atom above the lowest.", "r²SCAN can give a metal moments that are too large, or that the real one lacks, and can choose the wrong order."], "caution": "The crystal's structure or ground state is in some doubt; see the notes after the results.", "structure": {"origin_choice": 2, "cell": {"a": 4.064, "c": 35.598}, "sites": [["Ce", "8e", 0, 0.25, 0.0504], ["Ir", "4a", 0, 0.75, 0.125], ["Ir", "4b", 0, 0.25, 0.375], ["Ir", "8e", 0, 0.25, 0.2274], ["Si", "8e", 0, 0.25, 0.1609]], "relaxed_in": "r²SCAN", "starting_structure": "a measured one from the Crystallography Open Database"}, "values": {"unscreened_plasma_energy_of_free_electrons_eV": 1.65, "least_unscreened_plasma_energy_over_polarisations_eV": 0.84, "polarisation_of_plasmon_and_onset": "across c", "lowest_plasmon_eV": 16.23, "interband_onset_eV": null, "reflectance_percent": {"450 nm": 55, "550 nm": 55, "633 nm": 54, "650 nm": 54}, "permittivity_at_633_nm": {"ε1": 8.6, "ε2": 26}, "interband_ε2": {"0.5 eV": 38, "0.75 eV": 38, "1 eV": 28, "1.25 eV": 26, "1.5 eV": 28, "2 eV": 26, "3 eV": 17, "5 eV": 8.1}, "colour_CIELAB": {"L*": 79, "a*": 0, "b*": 0, "C*": 0}, "sunlight_absorbed_by_an_opaque_piece_percent": 45, "daylight_through_a_10_nm_film_percent": 17, "width_of_hyperbolic_range_eV": 0.0, "absorption_of_a_small_sphere_in_water_um2_per_um3": {"400 to 700 nm": 12, "700 to 1350 nm": 3.9}, "mean_interband_ε2_from_800_to_2500_nm": 31}, "ground_state": {"method": "r²SCAN", "program": "dft", "energy_above_hull_meV_per_atom": 0, "magnetic_order": "antiferromagnetic", "kind_of_order_is_decided_in_this_method": false}, "notes_on_the_results": {"notes": ["The free electrons' plasma energy is 1.65 eV (1.9 across c and 0.8 along c). The plasmon is given for light polarised across c, where the crystal conducts best. That polarisation's ε₁ first rises through zero at 0.49 eV, but with an ε₂ of 34 that is too damped to count as a plasmon. The lowest zero that is sharp, or has little loss, is the plasmon at 16.23 eV.", "For light polarised across c, the ε₂ of the transitions between bands is already over 1 at 0.3 eV, the lowest energy that is looked at, so no onset is given. A clear window, in which it stays under 1 just above the plasmon, is looked for only where the plasmon lies under 5 eV.", "The absorption of a small sphere of it in water has no strong, clear peak between 0.5 and 5 eV, but rises to 50 μm² per μm³ by 5 eV. The sphere's plasmon needs ε₁ near −3.5 and a small ε₂.", "From 5.90 eV to 6.40 eV, ε₁ is negative for one polarisation and positive for another, and that is the widest of several such stretches. But to count as hyperbolic it has to be larger in size than ε₂ in both, and no such range is 0.05 eV wide. Within that stretch it comes nearest at 6.01 eV, where ε is −0.29 + 8.8i across c and 0.30 + 8.3i along c.", "The remaining notes are on the crystal's structure and ground state.", "The magnetic order is undecided, since the lowest states are too close to rank with confidence."]}, "run_times": {"this_property": ["r²SCAN single point with independent-particle optics (16 atoms, 288 k-points, 174 empty bands, spin-polarised): 1.7 h on 16 vCPUs (AMD EPYC)."]}}